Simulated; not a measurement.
{"film": "amorphous Ga₂O₃", "defect": "a proton", "series": "Protons in whole cells of amorphous In–Ga–Zn oxides, from film to film", "method": "Plane-wave PAW DFT in our DFT code, at the one k-point (¼, ¼, ¼) and at the film's own fixed lattice. r²SCAN found the structures, with the middle of a smooth cutoff at 330 eV in the searches and then at 540 eV. HSE06, DD-PBE0 and HISS are single points at those structures, at 510 eV. DD-PBE0 has 1/ε∞ = 0.307 of exact exchange, by the film's calculated ε∞, and HISS is a double range-separated hybrid. An even number of electrons was relaxed without spin, and then tested for a lower magnetic state in r²SCAN, but not in the hybrids. \"HSE06, relaxed\" has each structure converged again in HSE06. The search alone was at the k-point (½, ½, ½). A site is named by the metals about its O in the perfect film. The proton was relaxed from three starts on every O, and from more on the lower ones, with no anneal of the film. The hydride was relaxed in holes throughout the cell, and again about the lowest. A minimum or a hop wasn't kept if its atoms that move over 0.5 Å are 20 or more, and form a chain across the cell, and so join their own images. A glass can relax for good when it's disturbed. So at low or limiting minima the defect was undone and the film relaxed, and any gain of over 0.05 eV was added back there, and at each minimum that is nearer to that film than to the first. That test can miss a gain, so a low site may still owe some of its depth to one. It can also find a gain that a form hadn't taken, which puts that form too high. H⁻ was also searched at a few single sites of the same cell, at (¼, ¼, ¼) and with its hops. The lowest of those forms count too where, after tests for a chain and for a gain, they lie clearly under the others in r²SCAN or in a hybrid's single point. At −1, H was also searched throughout the cell as a hydroxyl beside two electrons that metals trap, mostly by drawing two metals together as the O between them made way. That search was at (¼, ¼, ¼), and passed over any form whose undoing left the glass itself lower. Each such form has its own correction for images. It had no hops, so how fast it arises is unknown. Hops between those minima were then tried in rounds, the likeliest to carry the flow first, by nudged elastic bands or from guessed saddles, and each saddle was converged and relaxed down both sides. It gets the lesser of their gains, and lies no lower than either. A converged elastic band also joins its own ends, at its top, and a low one that failed to was run longer, with twice the images. A band can step over a narrow saddle or a gain, or pass through a minimum or a hop that spans the cell, and so may join its ends too low. The search paired only minima whose O lie within 3.5 Å in the perfect film, and tried at most two hops between two O. But the film can shift two O together, so a last stage also allowed pairs whose O lie further apart, and any hop that was guessed to be low. It tried those that were likely to lower the way across, in up to six rounds. The long-range barrier is the top of the lowest way that was found from a site to its own periodic image, over the cell's lowest site, without the zero-point energy. The diffusivity D is that of one defect in equilibrium on the whole periodic network, as the mean of three axes. The search aims at the lowest way in any direction, so D is often that of one channel, which repeats from cell to cell. Rates are from harmonic transition-state theory with quantum modes and no thermal expansion, times Skodje and Truhlar's tunnelling factor for a parabolic barrier. A prefactor is one saddle's rate divided by exp(−barrier/kT), so it includes the zero-point energy, which the barrier leaves out. Every method's rate has r²SCAN's prefactor, in which any other mode within 15 cm⁻¹ of zero counts as 15. The modes are the whole cell's, at the search's settings. A site's share of the time includes its vibrations' free energy, and a rate from the lowest site counts only for that site's share. Only the sites and saddles that matter most were converged at 540 eV, and have their own hybrids and modes. The rest keep the search's energies, moved as those moved on average, though a hybrid can reorder them by a few tenths of an eV. A linear fit of ours, of the hybrids' energies to interatomic distances, then picked any further minima of charge +1 that a hybrid might put under the lowest, and up to three of those were converged too. One was passed over if it lay in another relaxed film, or if its own or a neighbour's undoing showed a gain in r²SCAN, or by that fit one of over half its depth in a hybrid. No value is the fit's. It also picked saddles to converge, where their assumed heights made a hybrid's way across seem too low or too high. A step's free energy is never taken as lower than that of either end. Where unconverged minima more than halved D in that way, the weightiest were converged too. A missed hop would make D too low, and a missed deeper site too high. A real film also has rarer and deeper sites than one cell, and other defects that trap, so fewer defects should move more slowly there. A formation energy has the Fermi level at the same method's conduction edge, with the atoms at rest, counts O from ½O₂ and H from ½H₂, and has Kumagai and Oba's correction for a charge's images, as the mean over the cell's converged structures at that charge. The level is the Fermi level at which the lowest forms that were found at the two charges tie, wherever they lie in the cell. It's counted from that edge, so one in the gap is negative. D at the edge is for the Fermi level at the conduction edge, if the proton freely becomes the cell's lowest hydride or, where that was searched, its lowest hydroxyl beside two trapped electrons, which are assumed not to move. It counts H's own three modes in each. A hydride can in fact hop, which may raise it by several decades where the (+1/−1) level is in the gap, while a lower form at −1 would lower it. In, Ga and Zn count as bonded to O within 2.65, 2.35 and 2.5 Å, and to H within 2.45, 2.2 and 2.25. A bond to O is broken or made if it passes that by 0.15 Å on both sides.", "film's_making": "The film is modelled by 8 cubic, periodic and stoichiometric cells of 180 atoms, with no surface and no hydrogen of their own. A learned potential cooled each from a melt, at 10 K/ps from 1,900 to 700 K, at no pressure. r²SCAN relaxed the cells to zero pressure, though a cube keeps a shear stress of about 1 GPa, and aged them: it put a vacancy (neutral, and +2) or a proton at each O, or a hydride beside each metal atom, relaxed, undid that and relaxed again, and kept any form that was over 0.04 eV lower with no O–O or metal–metal bond. A wider search can still find lower ones. A sputtered or ALD film isn't made so, and its structure may differ.", "known_errors": "In six cells of different compositions, r²SCAN's search went on with more starts at every O and about 70% more hops, but within its limits on which minima it pairs. That moved the barrier by at most 0.04 eV (3%), and D at 300 °C by at most 0.4 of a decade. An anneal by a learned potential, of 32 ps at up to 900 K, then led to a deeper site in two, by 0.12 and 0.18 eV (9 and 15% of the barrier, and about a decade in D), or in all six, by up to 0.5, if changes that span the cell count. In 14 cells the lowest site and the two weightiest saddles were converged again in a cell eight times as large, in r²SCAN at the lower cutoff and with no new search. The heights of 27 saddles moved by 0.12 eV (root mean square; 9% of the mean barrier), and by up to 0.3, while 1 didn't converge. None of those cells was of lowered density. Some of a site's depth in a hybrid may be a gain of the film's that r²SCAN lacks. The remaining tests were of single hops in such films. At the full cutoff and with opposite finite differences, 12 hops' r²SCAN prefactors moved by 0.08 of a decade (root mean square; 20%), but the harmonic approximation itself wasn't tested. At the same structures, 31 r²SCAN barriers differed in VASP by 0.05 eV (root mean square; 6%). Against the RPA at the same structures, 36 barriers of defects with H were on average 12% lower in r²SCAN, and 7 to 8% in HSE06 and DD-PBE0, while HISS's scattered by 12%. For 24 of bare vacancies, the root mean square difference was 5% in HSE06 and DD-PBE0, 10% in r²SCAN and 14% in HISS.", "lab_check": "For H⁺ in crystalline In₂O₃, HSE06's diffusivity at 450 °C was 6 times the measured one, within our bar of 30 times, but its activation energy was 44% (0.21 eV) too high, which misses our bar of 25%. In amorphous InGaZnO₄, HSE06's diffusivity (a geometric mean of eight cells) was off from four measured ones by a factor of 12 (from the logarithms' root mean square), within the bar of 30, being about 12 times too low at 100 °C and 19 times too high at 400. Its activation energy was 54% (0.44 eV) over the slope through those four, which misses the bar of 25%, and the other methods' were 46 to 68% over. The search was widened after the first comparison, in which HSE06 had a factor of 14 and 61%. The four are from one study, by way of a later paper's figure, of films rich in H whose ratio we took to be 1:1:1, and don't lie on one line: deuterium's slope up to 200 °C is 0.89 eV, and H's from 300 °C is 1.29. In crystalline ZnO, where we set no bar as measured slopes disagree, HSE06's diffusivity at 300 °C was about 85 times two measured ones, which traps may lower. Models of films' anneals and transistors' drift that were built on like calculations have missed their tests against measurements.", "cell": {"name": "cell 4", "atoms": "Ga72 O108", "side_Å": 12.82, "film's_density_g/cm³": 5.26, "defects_per_cm³": "5e+20"}, "search": "480 relaxations and 373 tried hops (13 of them in the last stage) gave 319 minima and 305 saddles that were kept. Of those, 7 sites and 19 tops were converged at 540 eV and kept, which in r²SCAN at 300 °C have 87% of the defect's time and 82% of the resistance. The main ones are given.", "lowest_sites": [{"site": "O 129 (Ga3)", "hydrogen": [{"nearest_O_Å": 0.988, "next_O_Å": 1.74, "between_those_O_Å": 2.71, "nearest_O's_metals": "Ga at 1.89 Å (5 O), Ga at 1.98 Å (5 O)", "Bader_charge_e": 0.63}], "film's_change": {"furthest_move": "Ga by 0.73 Å", "move_over_0.5_Å": "1 Ga", "bonds_broken": "2 Ga–O", "bonds_made": "1 Ga–O"}, "over_the_lowest_eV": {"r²SCAN": 0.0, "HSE06": 0.0, "DD-PBE0": 0.0, "HISS": 0.0, "HSE06, relaxed": 0.0}, "share_of_the_defect's_time_in_r²SCAN": {"100 °C": "11%", "400 °C": "7%"}}, {"site": "O 152 (Ga3)", "hydrogen": [{"nearest_O_Å": 0.972, "next_O_Å": 1.93, "between_those_O_Å": 2.83, "nearest_O's_metals": "Ga at 1.92 Å (4 O), Ga at 2.00 Å (6 O)", "Bader_charge_e": 0.61}], "film's_change": {"furthest_move": "O by 0.40 Å", "bonds_broken": "1 Ga–O"}, "over_the_lowest_eV": {"r²SCAN": 0.03, "HSE06": 0.11, "DD-PBE0": 0.16, "HISS": 0.25, "HSE06, relaxed": 0.11}, "share_of_the_defect's_time_in_r²SCAN": {"100 °C": "62%", "400 °C": "47%"}}], "lowest_way_across_in_r²SCAN": {"steps": 19, "sites": "O 179 (Ga3), O 119 (Ga2), O 152 (Ga3), O 129 (Ga3), O 84 (Ga4), O 170 (Ga3), O 72 (Ga3), O 127 (Ga3), O 179 (Ga3)"}, "limiting_steps": [{"step": "the proton moves to another O, with its O–H bond whole at the top", "top": "a saddle", "sites": ["Ga3", "Ga3"], "H_moves_Å": 1.67, "film's_change": {"furthest_move": "Ga by 0.75 Å", "move_over_0.5_Å": "2 Ga and 1 O", "bonds_broken": "3 Ga–O", "bonds_made": "2 Ga–O"}, "hydrogen": [{"nearest_O_Å": 1.021, "next_O_Å": 1.58, "between_those_O_Å": 2.46, "nearest_O's_metals": "Ga at 1.91 Å (4 O), Ga at 2.01 Å (5 O)", "Bader_charge_e": 0.62}], "atoms_within_3.5_Å_of_the_moving_H_xyz": "H 0.00 0.00 0.00; O 0.09 0.96 -0.34; O -0.65 -0.82 1.18; Ga -1.77 1.12 0.03; Ga 1.73 1.18 0.81; O 2.16 -0.60 1.36; O -2.55 -0.28 -0.84; O 0.79 -2.52 -0.65; Ga 0.35 -0.60 2.74; O 0.77 1.21 2.55; Ga -1.43 -2.42 0.94; O 2.75 0.68 -0.87; Ga 1.74 0.95 -2.47; Ga 2.38 -2.08 0.23; O 0.96 -0.66 -3.05; O -2.20 1.88 1.71", "imaginary_wavenumber_cm⁻¹": 64, "over_the_lowest_site_eV": {"r²SCAN": 1.11, "HSE06": 1.22, "DD-PBE0": 1.29, "HISS": 1.46, "HSE06, relaxed": 1.22}, "prefactor_from_r²SCAN's_lowest_site_THz": {"100 °C": 170.0, "200 °C": 120.0, "300 °C": 100.0, "400 °C": 91.0}, "share_of_the_network's_resistance_in_r²SCAN": {"100 °C": "48%", "400 °C": "27%"}, "sets_the_barrier_in": ["r²SCAN", "HSE06", "DD-PBE0", "HISS", "HSE06, relaxed"]}, {"step": "the proton turns on its O", "top": "a saddle", "sites": ["Ga3"], "H_moves_Å": 2.34, "film's_change": {"furthest_move": "O by 0.43 Å", "bonds_made": "1 Ga–O"}, "hydrogen": [{"nearest_O_Å": 0.961, "next_O_Å": 1.98, "between_those_O_Å": 2.87, "nearest_O's_metals": "Ga at 1.89 Å (4 O), Ga at 1.96 Å (5 O)", "Bader_charge_e": 0.59}], "atoms_within_3.5_Å_of_the_moving_H_xyz": "H 0.00 0.00 0.00; O 0.46 0.50 -0.68; O -0.27 -1.57 1.18; Ga 0.36 -0.13 2.20; Ga -0.09 -0.40 -2.33; Ga -2.04 -1.39 0.09; O -0.88 -1.84 -1.45; Ga 1.27 2.17 -0.33; O -0.87 1.24 2.07; O -2.48 0.25 -0.69; O 2.17 -0.18 2.29; O 2.91 -1.25 -0.17; O 1.26 2.68 1.41; O 1.69 -0.49 -2.85; Ga 2.95 -0.06 -1.59; O -1.07 1.06 -3.01; O 2.83 1.67 -1.12", "imaginary_wavenumber_cm⁻¹": 577, "over_the_lowest_site_eV": {"r²SCAN": 1.27, "HSE06": 1.41, "DD-PBE0": 1.51, "HISS": 1.73, "HSE06, relaxed": 1.4}, "prefactor_from_r²SCAN's_lowest_site_THz": {"100 °C": 430.0, "200 °C": 310.0, "300 °C": 270.0, "400 °C": 250.0}, "share_of_the_network's_resistance_in_r²SCAN": {"100 °C": "2%", "400 °C": "8%"}}, {"step": "the proton turns on its O", "top": "a saddle", "sites": ["Ga3"], "H_moves_Å": 2.2, "film's_change": {"furthest_move": "O by 0.49 Å", "bonds_made": "1 Ga–O"}, "hydrogen": [{"nearest_O_Å": 0.959, "next_O_Å": 2.35, "between_those_O_Å": 2.85, "nearest_O's_metals": "Ga at 1.88 Å (5 O), Ga at 1.96 Å (5 O)", "Bader_charge_e": 0.54}], "atoms_within_3.5_Å_of_the_moving_H_xyz": "H 0.00 0.00 0.00; O -0.31 0.40 0.81; Ga 0.67 -1.74 -1.31; Ga -1.81 1.41 0.32; Ga 1.42 0.97 1.56; O -0.71 -2.23 -0.22; O 1.83 1.65 -0.13; O 0.32 -0.51 -2.59; O -2.12 0.76 -1.54; O 1.59 -0.83 2.19; O 2.35 -1.60 -0.56; Ga -2.37 -1.69 0.34; O -2.94 -0.03 0.83; Ga 0.79 2.75 -1.08; O -0.90 2.97 -0.18; Ga -0.91 0.85 -2.97", "imaginary_wavenumber_cm⁻¹": 404, "over_the_lowest_site_eV": {"r²SCAN": 1.08, "HSE06": 1.15, "DD-PBE0": 1.18, "HISS": 1.25, "HSE06, relaxed": 1.15}, "prefactor_from_r²SCAN's_lowest_site_THz": {"100 °C": 11.0, "200 °C": 10.0, "300 °C": 10.0, "400 °C": 10.0}, "share_of_the_network's_resistance_in_r²SCAN": {"100 °C": "8%", "400 °C": "4%"}}], "long-range_barrier_eV": {"r²SCAN": 1.11, "HSE06": 1.22, "DD-PBE0": 1.29, "HISS": 1.46, "HSE06, relaxed": 1.22}, "its_range_across_methods": {"eV": 0.34, "percent_of_their_mean": 27}, "that_barrier_plus_the_lowest_site's_formation_energy_eV": {"r²SCAN": 0.89, "HSE06": 1.15, "DD-PBE0": 1.68, "HISS": 1.58, "HSE06, relaxed": 1.17}, "level_(+1/−1)_between_the_lowest_forms,_with_H⁻_alone_at_−1,_from_the_conduction_edge_eV": {"r²SCAN": 0.09, "HSE06": -0.07, "DD-PBE0": -0.61, "HISS": -0.47, "HSE06, relaxed": -0.09}, "that_level_with_the_lower_of_H⁻_and_a_hydroxyl_beside_two_trapped_electrons_eV": {"r²SCAN": 0.09, "HSE06": -0.08, "DD-PBE0": -0.61, "HISS": -0.47, "HSE06, relaxed": -0.1}, "methods_agree_on_that_one's_sign": false, "diffusivity": {"100 °C": {"log10_of_D_in_cm²/s": {"r²SCAN": -16.1, "HSE06": -16.6, "DD-PBE0": -17.5, "HISS": -19.6, "HSE06, relaxed": -16.7}, "range_in_decades": 3.5, "log10_of_D_at_the_edge": {"r²SCAN": -16.1, "HSE06": -19.9, "DD-PBE0": -35.3, "HISS": -33.8, "HSE06, relaxed": -20.4}, "proton's_over_deuteron's_in_r²SCAN": 1.6}, "200 °C": {"log10_of_D_in_cm²/s": {"r²SCAN": -13.1, "HSE06": -13.5, "DD-PBE0": -14.1, "HISS": -15.6, "HSE06, relaxed": -13.6}, "range_in_decades": 2.5, "log10_of_D_at_the_edge": {"r²SCAN": -13.1, "HSE06": -15.9, "DD-PBE0": -28.0, "HISS": -26.8, "HSE06, relaxed": -16.3}, "proton's_over_deuteron's_in_r²SCAN": 1.4}, "300 °C": {"log10_of_D_in_cm²/s": {"HSE06": -11.5, "DD-PBE0": -11.9, "HISS": -13.1, "HSE06, relaxed": -11.6}, "range_in_decades": 1.9, "proton's_over_deuteron's_in_r²SCAN": 1.4}, "400 °C": {"log10_of_D_in_cm²/s": {"r²SCAN": -9.9, "HSE06": -10.2, "DD-PBE0": -10.5, "HISS": -11.4, "HSE06, relaxed": -10.2}, "range_in_decades": 1.5, "log10_of_D_at_the_edge": {"r²SCAN": -9.9, "HSE06": -11.5, "DD-PBE0": -20.0, "HISS": -19.1, "HSE06, relaxed": -11.8}, "proton's_over_deuteron's_in_r²SCAN": 1.4}}, "Arrhenius_fit_of_D": {"activation_energy_eV": {"r²SCAN": 1.03, "HSE06": 1.07, "DD-PBE0": 1.16, "HISS": 1.37, "HSE06, relaxed": 1.08}, "log10_of_D0_in_cm²/s": {"r²SCAN": -2.2, "HSE06": -2.1, "DD-PBE0": -1.7, "HISS": -1.1, "HSE06, relaxed": -2.1}}, "notes": ["The defect was undone at 81 minima of charge +1, and the film gained under 0.05 eV at each.", "At 1 of the converged sites and tops the run in relaxed HSE06 failed or moved away, so the HSE06 single point stands in, plus the others' mean change on relaxing."], "run_times": ["rough r²SCAN relaxations of a search, in our DFT code, 5 runs (180 atoms): 35 to 116 s each on 8 vCPUs (AMD EPYC, Intel Xeon).", "rough r²SCAN searches for saddles, from guesses or nudged elastic bands, with their descents, in our DFT code, 120 runs (181 atoms): 26 to 128 s each on one H200.", "rough r²SCAN relaxations of a search, in our DFT code, 82 runs (180 atoms): 7 to 24 s each on one H200.", "rough r²SCAN nudged elastic bands with twice the images, and their saddles and descents, in our DFT code (181 atoms): 80 s on one H200.", "rough r²SCAN searches for saddles, from guesses or nudged elastic bands, with their descents, in our DFT code, 13 runs (181 atoms): 66 to 1,147 s each on 8 vCPUs (AMD EPYC, Intel Xeon).", "r²SCAN relaxation and single point, in our DFT code, 7 runs (181 atoms): 11 to 18 s each on one H200.", "single points in HSE06, DD-PBE0, HISS, with the search for lower states, in our DFT code, 19 runs (181 atoms): 35 to 62 s each on one H200.", "HSE06 relaxation and single point, in our DFT code, 7 runs (181 atoms): 19 to 25 s each on one H200.", "the whole cell's rough r²SCAN force constants, by finite differences, in our DFT code, 19 runs (181 atoms): 116 to 167 s each on one H200.", "r²SCAN saddle search and single point, in our DFT code, 12 runs (181 atoms): 12 to 20 s each on one H200.", "HSE06 saddle search and single point, in our DFT code, 12 runs (181 atoms): 24 to 81 s each on one H200.", "the molecule H₂ in each method, in our DFT code (2 atoms): 47 s on one H200.", "r²SCAN saddle search and single point, in our DFT code, 7 runs (181 atoms): 205 to 505 s each on 8 vCPUs (AMD EPYC, Intel Xeon).", "single points in HSE06, DD-PBE0, HISS, with the search for lower states, in our DFT code, 7 runs (181 atoms): 36 to 53 s each on one H100.", "HSE06 saddle search and single point, in our DFT code, 7 runs (181 atoms): 27 to 36 s each on one H100.", "the whole cell's rough r²SCAN force constants, by finite differences, in our DFT code, 7 runs (181 atoms): 126 to 171 s each on one H100."]}